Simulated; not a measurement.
{"formula": "Ba2Mg3Ag2", "space_group": "C2/m", "property": "magnetic moments under pressure", "method": {"name": "r²SCAN, from cells of slightly less and more volume with the shape and atoms relaxed, at 0 K", "program": "dft", "known_error": "In our tests of r²SCAN on three strongly magnetic metals, the net moment's fall with pressure was within 12% of the measured one in two of them, but three times too small in YFe₂, and in 29 crystals whose d ln m/d ln V was 1 or more, another meta-GGA found no magnetic order in half, and typically differed by a factor of two in the rest."}, "caution": "The crystal's structure or ground state is in some doubt; see the notes after the results.", "structure": {"cell": {"a": 12.195, "b": 4.619, "c": 8.512, "beta": 118.73}, "sites": [["Ba", "4i", 0.3634, 0, 0.2296], ["Mg", "2a", 0, 0, 0], ["Mg", "4i", 0.1487, 0, 0.4284], ["Ag", "4i", 0.3663, 0, 0.7896]], "relaxed_in": "r²SCAN", "starting_structure": "a calculated one from the Alexandria database"}, "values": {"log_moment_slope_with_log_volume": 0.78, "hydrostatic_bulk_modulus_GPa": 27.9}, "ground_state": {"method": "r²SCAN", "program": "dft", "energy_above_hull_meV_per_atom": 18, "magnetic_order": "ferromagnetic", "kind_of_order_is_decided_in_this_method": false}, "notes_on_the_results": {"notes": ["With 2% less and more volume (steps of 0.02 in ln V), and the shape and atoms relaxed, in the same magnetic order, the pressure changes by +0.58 and −0.53 GPa, which is a bulk modulus of 27.9 GPa. Each 1% of volume changes a by 0.48%, b by 0.18% and c by 0.39%, and the angles too.", "The integral of the spin density's size, which is 0.08 μB per atom, changes by −1.51% when squeezed and by +1.60% when stretched, so d ln m/d ln V is 0.78. The net moment changes by +0.002 and −0.004 μB per formula unit.", "The remaining notes are on the crystal's structure and ground state.", "The magnetic order is undecided, since the lowest states are too close to rank with confidence. DFT often gives a metal weak moments that the real one lacks, so this one's may not be real."]}, "run_times": {"this_property": ["r²SCAN relaxation in a fixed cell, 7 runs (7 atoms, 450 k-points, spin-polarised): from 28 s (1 step) to 69 s (4 steps) on 16 vCPUs (AMD EPYC), summing to 5.3 min."]}}